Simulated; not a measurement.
{"formula": "MnRh3Zn4", "space_group": "P4/mmm", "property": "relaxed structure and formation energy", "method": {"name": "r²SCAN", "program": "dft", "known_error": "On magnetic metals in our tests, it missed measured formation enthalpies by 0.08 eV per atom and volumes by 2% on average. Its competing phases and elements may have used any of our builds. Put on one zero, their energies agreed within 0.13 meV per atom in nine of ten, but about one magnetic run in fifty ended in another state."}, "notes": ["A learned potential took the relaxation's first steps, and DFT finished it. No distortion of lower symmetry was looked for, except any that an order of spins or orbitals brings, so the crystal may be unstable against one.", "The hull is built from a list of measured and predicted phases of these elements, in the same method. Most of those were relaxed by a learned potential and then loosely by DFT, which in a few left the potential's cell as it was.", "In our tests the cohesive energies of 22 transition metals missed by 0.4 eV per atom on average, and a compound carries its elements' errors in proportion.", "The states at the Fermi level are averaged over about 0.1 eV.", "A label such as Rh1 counts that element's sites, in the structure's order.", "The formation energy is relative to antiferromagnetic δ-Mn (lower in r²SCAN than its usual form), fcc Rh and hcp Zn.", "Our list of phases has no other structure of this formula, so none was compared.", "r²SCAN can give a metal moments that are too large, or that the real one lacks, and can choose the wrong order."], "caution": "Some of these results are doubtful; see the notes after them.", "values": {"formation_energy_eV_per_atom": -0.384, "energy_above_hull_meV_per_atom": 52, "cohesive_energy_eV_per_atom": 3.56, "band_gap_eV": 0.0, "states_at_fermi_level_per_eV_per_atom": 0.35, "unenhanced_sommerfeld_coefficient_mJ_per_K2_per_mol_of_atoms": 0.84, "density_g_per_cm3": 9.58, "volume_Å3_per_atom": 13.55, "magnetic_order": "ferromagnetic", "kind_of_order_is_decided_in_this_method": false, "net_moment_μB_per_formula_unit": 4.02, "dimensions_of_bonding": 3, "is_polar": false, "nearest_neighbours_Å": {"Rh–Zn": 2.53, "Mn–Zn": 2.64}, "neighbours": {"Mn": "8 Zn at 2.64 Å, 2 Rh at 2.82 Å and 4 Mn at 3.06 Å", "Rh1": "8 Zn at 2.60 Å and 6 Rh (2 at 2.96 and 4 at 3.06 Å)", "Rh2": "8 Zn (4 at 2.53 and 4 at 2.64 Å), 1 Mn at 2.82 Å and 5 Rh (1 at 2.96 and 4 at 3.06 Å)", "Zn1": "4 Rh at 2.53 Å, 4 Mn at 2.64 Å and 6 Zn (1 at 2.83, 1 at 3.02 and 4 at 3.06 Å)", "Zn2": "8 Rh (4 at 2.60 and 4 at 2.64 Å) and 6 Zn (1 at 2.83, 1 at 2.88 and 4 at 3.06 Å)"}, "lowest_mixture_of_other_formulas": [{"formula": "MnRh5Zn6", "space_group": "Immm", "share_of_atoms": 0.643, "formation_energy_eV_per_atom": -0.454, "structure_is_from": "Alexandria"}, {"formula": "Rh2Zn5", "space_group": "Pbam", "share_of_atoms": 0.25, "formation_energy_eV_per_atom": -0.411, "structure_is_by_analogy": true}, {"formula": "Mn2Rh", "space_group": "Cmcm", "share_of_atoms": 0.107, "formation_energy_eV_per_atom": -0.39, "structure_is_from": "Alexandria"}], "energy_above_that_mixture_meV_per_atom": 52}, "structure": {"cell": {"a": 3.062, "c": 11.56}, "sites": [["Mn", "1a", 0, 0, 0], ["Rh", "1b", 0, 0, 0.5], ["Rh", "2g", 0, 0, 0.2443], ["Zn", "2h", 0.5, 0.5, 0.1308], ["Zn", "2h", 0.5, 0.5, 0.3756]], "relaxed_in": "r²SCAN", "before_relaxation": {"source": "a calculated one from the Alexandria database", "space_group": "P4/mmm", "cell": {"a": 3.078, "c": 11.696}, "sites": [["Mn", "1a", 0, 0, 0], ["Rh", "1b", 0, 0, 0.5], ["Rh", "2g", 0, 0, 0.2425], ["Zn", "2h", 0.5, 0.5, 0.126], ["Zn", "2h", 0.5, 0.5, 0.3736]]}}, "notes_on_the_results": {"notes": ["The magnetic order is undecided, since the lowest states are too close to rank with confidence."]}, "run_times": {"relaxation_and_ground_state": ["The learned potential PET-OMat, first guess at the structure, which DFT may not use (8 atoms): 7 s on 4 vCPUs (Intel Xeon).", "r²SCAN single point, 9 runs (spin-polarised): from 10 s (8 atoms, 98 k-points) to 30 s (8 atoms, 1,024 k-points) on 4 vCPUs (AMD EPYC), summing to 2.4 min.", "r²SCAN single point, 6 runs (spin-polarised): from 8 s (16 atoms, 144 k-points, light settings) to 26 s (32 atoms, 128 k-points, light settings) on 16 vCPUs (AMD EPYC), summing to 1.8 min.", "r²SCAN relaxation (8 atoms, 324 k-points, spin-polarised, 6 steps): 12 s on 16 vCPUs (AMD EPYC).", "r²SCAN single point (16 atoms, 512 k-points, spin-polarised): 2.3 min on 16 vCPUs (AMD EPYC).", "r²SCAN single point with band energies (8 atoms, 1,024 k-points, bands at 196 k-points, spin-polarised): 15 s on 16 vCPUs (AMD EPYC).", "Together these used 84 vCPU-minutes."]}}